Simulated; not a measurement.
{"step": "N2O* → N2* + O*", "covered_by": "hfac*, 3 in the cell, or 1.9 a nm²", "abbreviations": {"hfac": "hexafluoroacetylacetonate, C5HO2F6"}, "face": "Ir(111)", "about": "Part of a network of reactions for the thermal atomic layer deposition of Ir on itself. The slab was cut from the crystal at rev-vdW-DF2's lattice (a = 3.859 Å), and is 11.1 Å thick, with its lowest 67% of atoms held. In rev-vdW-DF2's tests of this slab with Cl, CO and an adatom, a finer k-mesh than the energies' moved an energy of adsorption by up to 0.02 eV (1.0%), a wider cell (where the site was the same) by 0.05 eV (2.3%), and more held layers by 0.06 eV (2.9%), where the percentages are of those energies' mean size.", "method": "Plane-wave PAW DFT in our DFT code. rev-vdW-DF2 made the structures and vibrations, from starts that learned potentials proposed, and r²SCAN+rVV10, optB88-vdW and RPBE are single points on those structures. optB88-vdW is close kin to rev-vdW-DF2, so their agreement shows little. RPBE has no dispersion, so it binds large fragments too weakly, to the slab and to each other. A star marks what is adsorbed. Energies are electronic, with no zero-point energy unless they say so. PET-MAD ran with D3 dispersion. The slab is Ir150, with its lowest 100 atoms held, in a cell of 1.61 nm² by 30 Å, with a dipole correction. Its k-mesh is 2×2 shifted for structures and 3×3 shifted for energies, which are extrapolated from a Gaussian smearing of 0.2 eV. Each energy had a search for lower electronic states. rev-vdW-DF2's also tested for a magnet, and the other methods have spin only where it found one. In a bond or a structure the slab's atoms are marked (s) and the layer's (l), and z is from the slab's highest atom under the layer alone. Atoms count as bonded within 1.22 times the sum of their covalent radii plus 0.1 Å, and hollows of different stacking aren't told apart. Wavenumbers are with the slab held still, so by the reduced mass the stretch of a bond to one of its atoms is too low, by up to about half where that atom is much the lighter. The layer is held still too, so the stretch of a heavy atom's bond to one of its light atoms can be several times too low. The layer's copies are spectators, and whatever the equation names is added to them. Every structure has that same count, which stay whole on the slab but are arranged anew, and its energy is taken against the layer alone, as its own search arranged it, which needn't be the lowest way. What is added can squeeze the spectators into the rest of a small cell, which can cost more than on a wide face at this coverage. Only a metal atom that is added, bare or in a complex, may bond to spectators, and not if one of its ligands is their like. Any other bond to one counts as another species, and so as another step. Whether such a layer would form, or last at a process's temperature, isn't tested here. Each reactant and product is at its lowest found, in a cell of its own with the whole layer. But N2O* was sought by landing the free molecule, so a lower form may lie behind a barrier. A path may pass through such a form, and the values still count from the given one.", "the_layer_alone_in_rev-vdW-DF2": {"copies_by_their_bonds": {"C to 1 Ir (×2); O to 1 Ir (×2)": 3}}, "search": "The learned potential PET-MAD began 18 scans and 40 guesses with the bonds half made, tried tops in 64 further arrangements of the spectators, and refined the lowest. DFT tried 3 of its lowest paths, and a lower one may exist. Moves between sites, of the spectators too, are taken to be faster than the step.", "known_errors": ["Against 15 barriers of small molecules on Ru, Rh, Ir and NiAl, derived from measurements (three are those of functionals that match molecular beams, one of them RPBE), the mean absolute error was 0.41 eV (46% of the mean size) in rev-vdW-DF2, 0.50 (55%) in r²SCAN+rVV10, 0.35 (39%) in optB88-vdW and 0.16 (18%) in RPBE. On average rev-vdW-DF2 put the 7 from the gas 0.56 eV (77%) too low, the 5 splittings on the surface 0.29 eV (31%) too low and the 3 recombinations 0.28 eV (22%) too high. In rev-vdW-DF2, 29 differences between them of over 0.2 eV (0.87 on average) were 58% off, and 86% had the right sign. So rev-vdW-DF2 missed our pass mark (0.2 eV and 25%, with differences under 50% off and 85% right in sign). RPBE met it. Trends between faces are barely tested. No measured case had a halogen, a precursor or a large ligand, or was on Mo or a silicide.", "That check is of clean faces. Among spectators only two values were checked, water's binding among O on Ru and CO's barrier to burning among O on Rh (with 0.44 of a layer, against the measured 0.5), and the mean absolute error was 0.18 eV (20% of the mean size) in rev-vdW-DF2, 0.33 (37%) in r²SCAN+rVV10, 0.18 (21%) in optB88-vdW and 0.27 (30%) in RPBE. These are too few for a pass.", "A lower arrangement may exist. A fragment that is no step's reactant has seldom had such a start.", "Of 161 random states and tops on covered faces, a search twice as long from another seed found one lower by over 0.1 eV for 29 (18%), by 1.12 eV at most, and only a higher one for 25. It found one for 1 of the 2 that had none.", "In 14 random cases with no spin in the narrower cells, VASP's r²SCAN+rVV10 gave the saddles' heights over their two ends within 0.008 eV of this program's on average (1.0% of their mean size), and 0.04 eV at worst."], "outcome": "The top is a saddle that was converged on DFT's forces, with a negative curvature along its mode. DFT relaxations from its two sides gave the structures before and after it. Those could stop at 0.05 eV/Å, so either may be a shelf and no true minimum.", "top_above_the_reactants_eV": {"covered": {"rev-vdW-DF2": 0.05, "r²SCAN+rVV10": 0.17, "optB88-vdW": -0.01, "RPBE": -0.31, "range": "0.48 eV, 356% of their mean size (0.18 eV without RPBE)"}, "clean": {"rev-vdW-DF2": 0.03, "r²SCAN+rVV10": 0.05, "optB88-vdW": 0.02, "RPBE": 0.04}}, "top_above_the_free_molecule_eV": {"covered": {"rev-vdW-DF2": -0.39, "r²SCAN+rVV10": -0.56, "optB88-vdW": -0.49, "RPBE": 0.62, "range": "1.18 eV, 229% of their mean size (0.17 eV without RPBE)", "signs": "differ, but only by RPBE's"}, "clean": {"rev-vdW-DF2": -0.53, "r²SCAN+rVV10": -0.7, "optB88-vdW": -0.57, "RPBE": 0.29}}, "top_above_the_products_eV": {"covered": {"rev-vdW-DF2": 2.19, "r²SCAN+rVV10": 2.39, "optB88-vdW": 2.21, "RPBE": 2.14, "range": "0.25 eV, 11% of their mean size (0.20 eV without RPBE)"}, "clean": {"rev-vdW-DF2": 2.36, "r²SCAN+rVV10": 2.55, "optB88-vdW": 2.38, "RPBE": 2.38}}, "reaction_energy_eV": {"covered": {"rev-vdW-DF2": -2.14, "r²SCAN+rVV10": -2.22, "optB88-vdW": -2.22, "RPBE": -2.45, "range": "0.31 eV, 14% of their mean size (0.08 eV without RPBE)", "signs": "agree"}, "clean": {"rev-vdW-DF2": -2.32, "r²SCAN+rVV10": -2.5, "optB88-vdW": -2.36, "RPBE": -2.34}}, "rise_of_the_top_from_the_clean_face_eV": {"rev-vdW-DF2": 0.13, "r²SCAN+rVV10": 0.13, "optB88-vdW": 0.09, "RPBE": 0.33, "range": "0.24 eV, 141% of their mean size (0.04 eV without RPBE)", "signs": "agree"}, "entrance": "PET-MAD pressed the molecule through the layer onto the slab and lifted it off in several ways, and DFT relaxed only the highest point of the lowest one or two, with the height of its centre held and springs that keep its bonds from stretching far, which can raise it. A point whose layer then moved by over 0.8 Å is passed over, so the easiest way in may be lower. It lay 6.5 Å from the slab, and at -0.04 eV against the free molecule in rev-vdW-DF2. So no clear barrier over the gas was seen, but the potential may hide one further in.", "rates": {"about": "By transition-state theory, at kT/h over the highest in free energy of the top and the two sides, with no tunnelling, diffusion or count of equivalent paths. Where two fragments meet, a constant is per site, and is to be multiplied by both coverages. The adsorbate's atoms vibrate harmonically on a rigid slab, with imaginary modes and those under 50 cm⁻¹ raised to that, which understates the entropy of what is loosely bound. They leave out the layer's own vibrations and the entropy of its arrangements.", "°C": [200, 300, 400], "forward": {"rev-vdW-DF2_zero_point_change_to_the_top_eV": -0.04, "rev-vdW-DF2_prefactor_over_the_top_at_300_°C_per_s": "1.3e+13", "log10_rate_constant_per_s": {"rev-vdW-DF2": [12.9, 13.0, 13.1], "r²SCAN+rVV10": [11.6, 11.9, 12.2], "optB88-vdW": [13.0, 13.1, 13.1], "RPBE": [13.0, 13.1, 13.1], "range": [1.4, 1.2, 0.9], "range_without_RPBE": [1.4, 1.2, 0.9]}}, "backward": {"rev-vdW-DF2_zero_point_change_to_the_top_eV": -0.05, "rev-vdW-DF2_prefactor_over_the_top_at_300_°C_per_s": "7.3e+12", "log10_rate_constant_per_s": {"rev-vdW-DF2": [-10.0, -6.0, -3.1], "r²SCAN+rVV10": [-12.1, -7.7, -4.6], "optB88-vdW": [-10.8, -6.6, -3.7], "RPBE": [-13.2, -8.6, -5.4], "range": [3.2, 2.6, 2.3], "range_without_RPBE": [2.1, 1.7, 1.5]}}, "from_the_gas": {"about": "Of an ideal gas that is trapped at every collision, and then either leaves or takes this step, on 15 sites a nm². It assumes a free way to where the path begins, which may be a ready hole in the layer, so the real chance may be orders of magnitude lower.", "collisions_per_site_and_s_at_10_Pa": [12000.0, 11000.0, 10000.0], "log10_chance_per_collision_if_the_way_in_is_free": {"rev-vdW-DF2": [-0.1, -0.2, -0.5], "r²SCAN+rVV10": [0.0, 0.0, 0.0], "optB88-vdW": [0.0, -0.1, -0.3], "RPBE": [-13.7, -11.9, -10.5], "range": [13.7, 11.9, 10.5], "range_without_RPBE": [0.1, 0.2, 0.5]}}}, "in_rev-vdW-DF2": {"apart": {"N2O*": "N to 1 Ir; O to 1 Ir", "N2*": "N to 1 Ir", "O*": "O to 3 Ir"}, "along_the_path": {"before": {"eV_against_the_top_on_the_structures_mesh": -0.03, "parting_N2–O3_Å": 1.36, "bonded": "N to 1 Ir; O to 1 Ir"}, "top": {"eV_against_the_top_on_the_structures_mesh": 0.0, "parting_N2–O3_Å": 1.51, "bonded": "N to 1 Ir; O to 1 Ir"}, "after": {"eV_against_the_top_on_the_structures_mesh": -1.28, "parting_N2–O3_Å": 3.2, "bonded": "N to 1 Ir; O to 1 Ir"}}, "at_the_top": {"bonds_to_the_slab_Å": {"N1–Ir(s)": [1.97], "O3–Ir(s)": [1.97]}, "own_bonds_Å": {"N1–N2": 1.19, "N2–O3": 1.51}, "bader_charge_e": -0.69, "bader_charges_e": {"N1": -0.27, "N2": 0.13, "O3": -0.55}, "work_function_eV": {"the_layer_alone": 6.14, "with_it": 6.23}, "wavenumbers_cm-1": "435i 111 144 192 384 388 476 640 1628", "to_the_nearest_spectators_Å": ["O3–H(l) 2.28", "N1–O(l) 2.99", "N2–F(l) 3.78"], "structure_Å": "N1 0.00 0.00 1.94; N2 -0.53 -0.82 2.62; O3 -1.25 -1.95 1.94; Ir(s) 0.16 0.28 -0.01; Ir(s) -1.24 -2.05 -0.03; H(l) -0.45 -4.00 2.56; O(l) -1.46 2.60 1.99; F(l) -3.98 -0.80 4.16"}}, "notes": ["Some of the clean face's values are from a cell of another width.", "Where a top lies below the reactants or the products, the barrier is only the rise to the higher of those.", "In RPBE the reactant lies above the free molecule at this structure, so barriers and rates from that state mean little there."], "run_times": ["a search for a fragment's layers with the learned potential PET-MAD (234 atoms): 5,997 s on 16 vCPUs (AMD EPYC).", "anneals by molecular dynamics, and relaxations with a learned potential, and not DFT (192 atoms): 169 s on one shared H100.", "relaxations with a learned potential, and not DFT (192 atoms): 3 s on one shared H100.", "rev-vdW-DF2 relaxation of a slab in our DFT code, 4 runs (192 atoms): 476 to 725 s each on 16 vCPUs (AMD EPYC).", "a run of our DFT code that needed more memory, 3 runs (192 to 195 atoms): 425 to 575 s each on 16 vCPUs (AMD EPYC, Intel Xeon).", "a run of our DFT code that needed more memory (192 atoms): 1,212 s on 32 vCPUs (AMD EPYC).", "rev-vdW-DF2 single point on a slab in our DFT code, with a search for lower electronic states (192 atoms): 1,584 s on 60 vCPUs (Intel Xeon).", "a search for a fragment's poses with the learned potential PET-MAD (153 atoms): 1,184 s on 16 vCPUs (AMD EPYC).", "a search for a step's saddles with the learned potential PET-MAD, 2 runs (153 to 195 atoms): 1,246 to 3,158 s each on 16 vCPUs (AMD EPYC, Intel Xeon).", "a search for a fragment's poses among spectators with the learned potential PET-MAD (195 atoms): 1,873 s on 16 vCPUs (Intel Xeon).", "rev-vdW-DF2 search for a saddle and its ends in our DFT code, with the learned potential PET-MAD choosing the steps (195 atoms): 2,938 s on 16 vCPUs (AMD EPYC).", "rev-vdW-DF2 single point on a slab in our DFT code, with a search for lower electronic states, 2 runs (192 to 195 atoms): 1,171 to 1,216 s each on 32 vCPUs (AMD EPYC, Intel Xeon).", "r²SCAN+rVV10 single point on a slab in our DFT code, with a search for lower electronic states, 2 runs (192 to 195 atoms): 1,039 to 2,069 s each on 16 vCPUs (AMD EPYC, Intel Xeon).", "optB88-vdW single point on a slab in our DFT code, with a search for lower electronic states, 2 runs (192 to 195 atoms): 342 to 357 s each on 16 vCPUs (AMD EPYC, Intel Xeon).", "RPBE single point on a slab in our DFT code, with a search for lower electronic states, 2 runs (192 to 195 atoms): 250 to 304 s each on 16 vCPUs (AMD EPYC).", "rev-vdW-DF2 single point on a slab in our DFT code, with a search for lower electronic states (192 atoms): 203 s on 16 vCPUs (AMD EPYC).", "rev-vdW-DF2 force constants of an adsorbate by finite differences in our DFT code (195 atoms): 2,888 s on 16 vCPUs (Intel Xeon)."]}